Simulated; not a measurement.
{"formula": "La4CoCd", "space_group": "F-43m", "property": "relaxed structure and formation energy", "method": {"name": "r²SCAN", "program": "dft", "known_error": "On alloys and other crystals with few anions or none in our tests, it missed measured formation enthalpies by 0.05 eV per atom and volumes by 1.5% on average. Its competing phases and elements may have used any of our builds. Put on one zero, their energies agreed within 0.13 meV per atom in nine of ten, but about one magnetic run in fifty ended in another state."}, "notes": ["A learned potential took the relaxation's first steps, and DFT finished it. No distortion of lower symmetry was looked for, except any that an order of spins or orbitals brings, so the crystal may be unstable against one.", "The hull is built from a list of measured and predicted phases of these elements, in the same method. Most of those were relaxed by a learned potential and then loosely by DFT, which in a few left the potential's cell as it was.", "In our tests the cohesive energies of 22 transition metals missed by 0.4 eV per atom on average, and a compound carries its elements' errors in proportion.", "The states at the Fermi level are averaged over about 0.1 eV.", "A label such as La1 counts that element's sites, in the structure's order.", "The formation energy is relative to double hcp La, ferromagnetic fcc Co (lower in r²SCAN than its usual form) and hcp Cd.", "Our list of phases has no other structure of this formula, so none was compared.", "r²SCAN puts the magnetic metals Cr, Fe and Co too low in energy beside many of their compounds, so one that has been made can seem unstable, most of all where that element is among its competing phases. In our tests, the formation energies of CoSb, Co₂P, Zr₂Co, HfCo₂, FeGe, FeSi and Cr₃Si lay about 0.1 to 0.2 eV per atom above measured ones, but those of Pt's alloys with Cr or Fe (CrPt₃, FePt, FePt₃ and Fe₃Pt) lay about as far below."], "structure": {"cell": {"a": 14.067}, "sites": [["La", "16e", 0.0953, 0.0953, 0.0953], ["La", "24f", 0.3087, 0, 0], ["La", "24g", 0.5606, 0.25, 0.25], ["Co", "16e", 0.8896, 0.8896, 0.8896], ["Cd", "16e", 0.3276, 0.3276, 0.3276]], "relaxed_in": "r²SCAN", "before_relaxation": {"source": "a calculated one from the Materials Project", "space_group": "F-43m", "cell": {"a": 14.066}, "sites": [["La", "16e", 0.0952, 0.0952, 0.0952], ["La", "24f", 0.3088, 0, 0], ["La", "24g", 0.5607, 0.25, 0.25], ["Co", "16e", 0.8897, 0.8897, 0.8897], ["Cd", "16e", 0.3277, 0.3277, 0.3277]]}}, "values": {"formation_energy_eV_per_atom": -0.157, "energy_above_hull_meV_per_atom": 5, "cohesive_energy_eV_per_atom": 3.74, "band_gap_eV": 0.0, "states_at_fermi_level_per_eV_per_atom": 0.79, "unenhanced_sommerfeld_coefficient_mJ_per_K2_per_mol_of_atoms": 1.87, "density_g_per_cm3": 6.94, "volume_Å3_per_atom": 29.0, "magnetic_order": "none", "dimensions_of_bonding": 3, "is_polar": false, "nearest_neighbours_Å": {"La–Co": 2.86, "Cd–Cd": 3.09, "La–Cd": 3.44}, "neighbours": {"La1": "3 Co at 2.91 Å, 9 La (3 at 3.55, 3 at 3.78 and 3 at 3.79 Å) and 3 Cd at 3.61 Å", "La2": "2 Cd at 3.44 Å, 2 Co at 3.55 Å and 10 La (2 at 3.55, 4 at 3.71 and 4 at 3.81 Å)", "La3": "2 Co at 2.86 Å (152° apart), 2 Cd at 3.62 Å and 10 La (4 at 3.71, 4 at 3.77 and 2 at 3.78 Å)", "Co": "9 La (3 at 2.86, 3 at 2.91 and 3 at 3.55 Å)", "Cd": "3 Cd at 3.09 Å and 9 La (3 at 3.44, 3 at 3.61 and 3 at 3.62 Å) [icosahedron]"}, "lowest_mixture_of_other_formulas": [{"formula": "La2Cd", "space_group": "Pnma", "share_of_atoms": 0.5, "formation_energy_eV_per_atom": -0.265, "structure_is_from": "our own calculations"}, {"formula": "La4Co", "space_group": "I4_1/amd", "share_of_atoms": 0.278, "formation_energy_eV_per_atom": -0.05, "structure_is_from": "Alexandria"}, {"formula": "LaCo", "space_group": "P6_3/mmc", "share_of_atoms": 0.222, "formation_energy_eV_per_atom": -0.07, "structure_is_from": "our own calculations"}], "energy_above_that_mixture_meV_per_atom": 5}, "notes_on_the_results": {"notes": ["The relaxed crystal is itself among the listed phases, one from the Materials Project, and the Materials Project or the COD lists a sample in its space group.", "No lower state came from starting with parallel or opposed spins."]}, "run_times": {"relaxation_and_ground_state": ["r²SCAN single point, 3 runs (24 atoms): from 40 s (4×4×4 k-mesh, light settings) to 76 s (5×5×5 k-mesh) on 4 vCPUs (AMD EPYC), summing to 2.9 min.", "r²SCAN single point, 14 runs (spin-polarised, light settings): from 23 s (24 atoms, 4×4×4 k-mesh) to 2.1 min (48 atoms, 32 k-points) on 16 vCPUs (AMD EPYC), summing to 14 min.", "r²SCAN relaxation (24 atoms, 4×4×4 k-mesh, 5 steps): 29 s on 16 vCPUs (AMD EPYC).", "r²SCAN single point with band energies (24 atoms, 4×4×4 k-mesh, bands at 32 k-points): 42 s on 16 vCPUs (AMD EPYC).", "Together these used 4.2 vCPU-hours."]}}